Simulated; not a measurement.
{"formula": "PtSc6O12", "space_group": "R-3", "property": "electronic permittivity and Born charges", "method": {"name": "HSE06 perturbation theory, with the ions held, on the structure from r²SCAN, in its magnetic order", "program": "dft", "known_error": "In our tests of HSE06 on 15 magnetic insulators, beside four in which it gave no value or didn't finish, the electronic permittivity was typically 6% from the measured one, and no crystal's mean error was much over 10%, except in two compounds of Eu, whose values were 20 and 51% too high, but no tested crystal had a moment on a 4d or 5d metal."}, "notes": ["HSE06, or a U, can also open a gap in a crystal that is really a metal, and an insulator's response then doesn't apply to it.", "The indices and the reflectance, at normal incidence, hold well below the gap and above the vibrations, and the polarisability is by Clausius and Mossotti's relation. A single permittivity is a mean over directions, and the single index and the reflectance follow from the mean electronic permittivity. The principal indices are listed lowest first, and the birefringence is their spread.", "Tensors have x along a and y in the plane of a and b, and a Born tensor is that of the atom at its site's listed position, with a row for each direction of the field. An element's sites are numbered in the structure's order.", "The structure's stability wasn't tested in HSE06.", "The remaining notes are on the crystal's structure and ground state.", "The ground state's two gaps alone don't show whether spin–orbit coupling has inverted the bands.", "Without a U, r²SCAN can turn an insulating oxide or halide with moments into a metal.", "r²SCAN can give a metal moments that are too large, or that the real one lacks, and can choose the wrong order."], "caution": "Some of these results are doubtful; see the notes after them.", "values": {"electronic_permittivity": 8.01, "refractive_index": 2.83, "principal_refractive_indices": [2.738, 2.875, 2.875], "birefringence": 0.137, "reflectance_below_the_gap": 0.228, "electronic_polarisability_Å3_per_formula_unit": 36.0, "electronic_permittivity_tensor": [[8.26, 0, 0], [0, 8.26, 0], [0, 0, 7.5]], "born_charges_e": [{"site": "Pt", "mean": 8.53, "tensor": [[9.02, -0.19, 0], [0.19, 9.02, 0], [0, 0, 7.55]]}, {"site": "Sc", "mean": 4.36, "tensor": [[3.95, 0.62, -0.11], [0.59, 5.04, -1.31], [-0.48, 0.23, 4.08]]}, {"site": "O1", "mean": -2.8, "tensor": [[-2.03, 1.05, -0.19], [0.67, -3.71, 0.96], [-0.34, 1.93, -2.65]]}, {"site": "O2", "mean": -2.98, "tensor": [[-3.29, -0.39, -0.32], [-0.05, -2.96, -0.27], [0.07, -0.47, -2.69]]}]}, "structure": {"cell": {"a": 9.249, "c": 8.728}, "sites": [["Pt", "3a", 0, 0, 0], ["Sc", "18f", 0.0341, 0.2491, 0.6408], ["O", "18f", 0.0268, 0.1909, 0.8818], ["O", "18f", 0.0256, 0.2174, 0.3954]], "relaxed_in": "r²SCAN", "starting_structure": "a calculated one from the Alexandria database"}, "ground_state": {"method": "r²SCAN", "program": "dft", "energy_above_hull_meV_per_atom": 73, "magnetic_order": "ferromagnetic"}, "notes_on_the_results": {"notes": ["The crystal has no gap in r²SCAN, and a separate run found one of 0.69 eV in HSE06. That gap is without spin–orbit coupling, which could narrow or close it.", "Where the gap without exact exchange is narrow or closed, as it is here, HSE06's electronic permittivity can be far off.", "Spin–orbit coupling may invert the bands, and these values, which leave it out, could then be far off.", "The remaining notes are on the crystal's structure and ground state.", "The moments vanish in a run with spin–orbit coupling, so the magnetic order that is given may exist only without it."]}, "run_times": {"this_property": ["HSE06 single point (19 atoms, 54 k-points, spin-polarised): 47 s on 16 vCPUs (Intel Xeon).", "HSE06 DFPT permittivity and Born charges with their ground state (19 atoms, 54 k-points, further k-points of its own for the field's response, spin-polarised): 7.7 min on 32 vCPUs (Intel Xeon).", "Together these used 4.3 vCPU-hours."]}}